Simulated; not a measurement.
{"formula": "Ni3InSn5", "space_group": "C2/m", "property": "Bader charges", "method": {"name": "r²SCAN, with Bader's analysis of the density", "program": "our DFT code", "known_error": "In our tests on over 100 crystals, our DFT code's and VASP's mean charges of an element differed by 0.01 e in the median, and by about 0.3 e at most, in perchlorates, where our DFT code's match a calculation with all the electrons."}, "notes": ["Sites are numbered by element in the order of the structure's list, and are given only where an element's atoms differ by 0.05 e or more.", "A Bader charge is not an oxidation state: in a salt it's usually smaller, and in an alloy it also counts how the atoms share the space.", "Our own script averages the atoms' charges, and gives any maximum of the density on a bond between two like atoms of a non-metal or metalloid to those atoms.", "Electrons between the atoms, as in an electride, count as an atom's unless the density has a maximum there.", "The values leave out spin–orbit coupling.", "The remaining notes are on the crystal's structure and ground state.", "r²SCAN puts grey tin, the reference for Sn, about 0.1 eV per atom too far below white tin, the metal (against the real difference in Mehl et al., arXiv:2010.07168). So a metal's formation energy can be about 0.1 eV too high for each Sn atom, as our fit to measured intermetallics also finds, with a wide scatter. That changes its energy above the hull only where elemental Sn is a competing phase."], "values": {"mean_charges_e": {"Ni": -0.63, "In": 0.4, "Sn": 0.3}, "charges_of_unlike_sites_e": {"Ni1": -0.63, "Ni2": -0.68, "Ni3": -0.62, "Ni4": -0.62}, "mean_basin_volumes_Å3": {"Ni": 15.5, "In": 23.2, "Sn": 25.3}}, "structure": {"cell": {"a": 11.183, "b": 8.53, "c": 9.323, "beta": 118.06}, "sites": [["Ni", "2a", 0, 0, 0], ["Ni", "2c", 0, 0, 0.5], ["Ni", "4i", 0.3314, 0, 0.8316], ["Ni", "4i", 0.337, 0, 0.3301], ["In", "4i", 0.0992, 0, 0.3092], ["Sn", "4g", 0, 0.2901, 0], ["Sn", "4i", 0.2338, 0, 0.0239], ["Sn", "4i", 0.4251, 0, 0.6359], ["Sn", "8j", 0.1625, 0.2102, 0.6639]], "relaxed_in": "r²SCAN", "starting_structure": "a calculated one from the Alexandria database"}, "ground_state": {"method": "r²SCAN", "program": "our DFT code", "energy_above_hull_meV_per_atom": 82, "magnetic_order": "none"}, "run_times": {"this_property": ["Our DFT code, r²SCAN single point with Bader charges (18 atoms, 245 k-points): 27 s on 16 vCPUs (AMD EPYC)."]}}